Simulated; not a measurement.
{"material": "amorphous SiO₂/largely crystalline HfO₂ with an oxide layer of 50% Hg and 50% Sn", "family": "dipole layers between amorphous silica and largely crystalline hafnia", "design": {"dopant": "Hg", "codopant": "Sn", "share": 50}, "added_cations_1e14_per_cm2": {"Hg": 3.63, "Sn": 3.63}, "method": "Learned potentials made this structure. NEP89 quenched the two films, and PET-MAD relaxed them, and then, with every mass set to 25 u, melted the middle of the stack at 5000 K, held it at 3200 K for 4.5 ps, cooled it to 1400 K in 9 ps and then to 100 K, and relaxed it. r²SCAN at 500 eV (PAW, Γ point, dipole correction) then relaxed it for up to 12 steps, towards 0.12 eV/Å. Atoms tagged 0 stayed where the potentials put them, and those tagged 2 moved as one body. The undoped stacks' and crystalline oxides' values were calculated beforehand in the DFT code, with the same PAW files. A threshold shift is the vacuum step of a blank, which is the same stack with a layer of HfO₂, less this stack's.", "check_against_measurements": "This method missed its check: for six elements, differences between mean shifts were 0.32 V off, where 0.25 was allowed and predicting no change gives 0.44. That supports a large change's direction, and not its size. The other quantities are unchecked. No measured shift was compared for Hg. No measured shift was compared for Sn.", "limits": "There is no silicon channel, gate metal or fixed charge, and the layer was put at the interface by hand. The potentials have no explicit long-range electrostatics. PET-MAD's energies favour large dipoles more than r²SCAN's do, so it probably exaggerates differences between layers. The slab's free faces can set its gap. The melt's height is fixed by an assumed volume for each oxide, which the added thickness mostly repeats.", "note": "This is one small glass. Its step scatters from glass to glass by 0.6 to 1.2 V, depending on the layer, so only the mean of many is a prediction. A state's shares are as the DFT code divides it among the atoms, and another division would give other shares.", "zero_of_the_shifts": "The blank only adds HfO₂ to HfO₂, which should shift nothing, yet its vacuum step lies 0.26 ± 0.05 V from that of the stack with no layer, for an unknown cause. So the zero of these shifts is unsure by about that much, and those from the blank were mostly more negative than the measured ones.", "threshold_shift_of_all_cells_V": {"mean": -0.387, "standard_error": 0.074, "cells": 104, "mean_from_the_stack_with_no_layer": -0.126}, "r2SCAN": {"vacuum_step_hafnia_less_silica_eV": -1.835, "slab_gap_eV": 2.168, "highest_filled_state_shares": {"O": 0.91, "Si": 0.03, "Hf": 0.01, "Sn": 0.0, "Hg": 0.05}, "lowest_empty_state_shares": {"O": 0.46, "Si": 0.03, "Hf": 0.01, "Sn": 0.03, "Hg": 0.48}, "threshold_shift_V": 0.011, "largest_force_left_eV_per_angstrom": 0.089, "dopants": {"Hg": {"effective_coordination_number": 2.44, "oxygen_bond_angstrom": 2.076, "share_of_its_oxygens_on_Si": 0.78, "share_of_its_oxygens_on_Hf": 0.11}, "Sn": {"effective_coordination_number": 4.76, "oxygen_bond_angstrom": 2.011, "share_of_its_oxygens_on_Si": 0.29, "share_of_its_oxygens_on_Hf": 0.65}}, "Si_O_Si_bridges": 41, "oxygens_on_one_Si": 14, "O_O_bonds": 0}, "structure_from_the_learned_potentials": {"cell_angstrom": [10.5, 10.5, 29.0], "elements": "O Si O O O O O O Si Si O O O Si O O O Si O O Si O O O Si Si O Si Si Si Si O O O O O O Si Si O Si O Si O O O O O Si Si O O O Si O O O Si O O Si O Si O O Si Si O O O O O Hf O O O Hf O O O O O O O O O Hf O Hf O O O O O O O Hf O O O O O Hf O Hf O O O Hf O Hf Hf Hf O O O Hf O Hf Hf O O O Hf Hf O Hf O Hf O O Hf O O O Hf O Hf Hf Hf O Hf O O Sn Hg O O O O Sn Sn O Hg O O O O Hg O O O Sn Hg", "tags": "11000011000111110101000110110001100010001001010111000100100101010110100021211122221122221212212211122111121222221212111121122122212211111212211111111111111111111111", "positions_angstrom": [[0.628, 4.822, 11.41], [0.738, 1.193, 9.34], [7.84, 9.416, 5.698], [8.157, 5.403, 7.488], [1.144, 0.239, 5.945], [3.814, 4.537, 5.686], [7.613, 8.813, 10.212], [6.866, 0.818, 9.746], [5.002, 1.686, 6.221], [2.759, 5.348, 6.648], [5.724, 2.92, 5.475], [4.227, 1.88, 12.721], [5.1, 9.275, 10.265], [6.148, 9.659, 14.395], [5.443, 0.638, 14.767], [4.004, 6.928, 12.409], [7.448, 3.324, 8.996], [9.553, 5.314, 11.389], [1.737, 1.59, 8.067], [2.621, 3.664, 17.552], [8.158, 5.497, 5.86], [0.932, 2.723, 5.747], [3.029, 6.828, 6.067], [9.118, 5.081, 9.848], [8.882, 8.379, 11.2], [9.995, 9.21, 8.751], [10.113, 8.493, 10.162], [1.078, 3.246, 11.396], [6.322, 9.556, 6.264], [4.019, 7.942, 6.682], [8.679, 4.283, 8.538], [5.145, 5.779, 10.103], [6.431, 5.796, 12.465], [1.177, 5.092, 6.547], [6.14, 9.698, 7.882], [0.122, 8.522, 5.702], [0.933, 2.628, 12.886], [4.744, 5.787, 8.544], [5.435, 4.437, 5.929], [9.903, 0.354, 8.8], [4.983, 5.814, 11.763], [5.652, 0.36, 5.604], [0.051, 3.935, 6.325], [4.332, 4.376, 12.168], [9.838, 3.474, 7.72], [5.152, 2.674, 10.275], [8.956, 8.503, 7.738], [1.511, 0.26, 10.402], [0.912, 2.747, 14.508], [6.233, 2.235, 9.14], [4.578, 7.365, 8.119], [5.369, 8.294, 5.851], [9.338, 4.465, 5.371], [5.242, 2.069, 14.002], [8.583, 6.984, 5.46], [2.973, 9.179, 6.592], [0.203, 2.463, 10.243], [1.333, 9.26, 6.549], [5.412, 1.902, 7.766], [2.603, 2.986, 10.888], [9.041, 8.372, 6.116], [6.298, 9.682, 12.8], [1.845, 1.586, 6.448], [3.273, 5.946, 16.34], [5.596, 4.886, 7.492], [4.095, 2.956, 11.488], [6.426, 9.702, 9.506], [3.397, 1.702, 6.038], [9.111, 6.855, 11.762], [3.217, 5.222, 8.231], [0.969, 8.95, 8.106], [6.674, 5.241, 5.231], [6.46, 7.813, 23.343], [4.665, 3.064, 15.217], [10.417, 6.075, 23.716], [3.59, 6.128, 20.08], [7.297, 8.215, 19.394], [2.789, 0.845, 18.256], [2.358, 9.571, 23.764], [5.163, 9.562, 23.713], [2.677, 4.316, 21.94], [10.458, 4.327, 21.753], [0.915, 9.078, 19.089], [6.422, 10.094, 19.386], [2.359, 6.065, 23.757], [7.933, 0.817, 21.952], [6.459, 0.814, 23.34], [7.605, 9.567, 23.769], [10.262, 4.297, 19.537], [10.464, 0.818, 21.756], [8.496, 8.088, 17.726], [10.409, 2.578, 23.707], [2.683, 0.816, 21.948], [3.494, 9.673, 20.167], [5.214, 7.808, 21.754], [7.936, 7.821, 21.959], [7.079, 7.579, 16.014], [3.807, 2.473, 20.195], [6.589, 2.726, 13.285], [5.206, 4.313, 21.747], [2.353, 2.57, 23.758], [1.146, 4.269, 15.022], [4.913, 0.945, 19.408], [8.737, 9.541, 20.139], [1.397, 5.254, 16.732], [10.466, 7.832, 21.764], [3.333, 7.86, 18.066], [7.93, 4.322, 21.946], [3.797, 6.065, 22.23], [7.6, 2.567, 23.758], [9.048, 6.071, 22.242], [1.209, 4.319, 23.336], [4.8, 6.524, 18.065], [5.212, 0.809, 21.752], [1.296, 2.884, 19.891], [5.162, 6.058, 23.708], [6.944, 4.36, 19.86], [7.561, 9.428, 15.22], [2.47, 7.984, 19.712], [8.91, 2.751, 16.65], [5.158, 2.566, 23.705], [10.185, 0.934, 18.742], [5.902, 5.79, 16.486], [1.215, 7.821, 23.346], [1.21, 0.82, 23.341], [7.973, 1.275, 17.478], [3.799, 9.566, 22.235], [7.605, 6.064, 23.767], [9.043, 2.571, 22.233], [6.376, 6.348, 19.613], [10.415, 9.579, 23.727], [3.794, 2.567, 22.228], [8.003, 6.321, 14.819], [7.472, 3.605, 15.5], [6.461, 2.232, 19.81], [8.158, 0.934, 19.405], [8.902, 2.802, 20.141], [6.455, 4.315, 23.335], [1.316, 0.851, 19.658], [9.052, 9.571, 22.247], [2.684, 7.818, 21.951], [2.975, 4.177, 19.483], [5.057, 1.916, 17.518], [8.851, 5.642, 20.08], [7.476, 4.73, 13.758], [7.413, 0.882, 12.185], [0.448, 6.944, 16.69], [7.555, 3.977, 18.021], [4.955, 4.436, 18.615], [5.42, 8.321, 14.993], [10.389, 8.658, 17.421], [3.232, 1.987, 16.648], [2.082, 1.748, 15.107], [3.688, 6.534, 14.407], [10.25, 3.968, 17.536], [8.881, 4.308, 12.466], [0.212, 9.94, 16.003], [1.356, 5.497, 19.024], [3.298, 10.002, 10.266], [9.05, 9.533, 12.334], [9.979, 2.222, 15.073], [6.03, 8.066, 17.784], [5.892, 3.769, 16.836], [9.85, 9.641, 14.221]]}, "structure_after_r2SCAN": {"cell_angstrom": [10.5, 10.5, 29.0], "elements": "O Si O O O O O O Si Si O O O Si O O O Si O O Si O O O Si Si O Si Si Si Si O O O O O O Si Si O Si O Si O O O O O Si Si O O O Si O O O Si O O Si O Si O O Si Si O O O O O Hf O O O Hf O O O O O O O O O Hf O Hf O O O O O O O Hf O O O O O Hf O Hf O O O Hf O Hf Hf Hf O O O Hf O Hf Hf O O O Hf Hf O Hf O Hf O O Hf O O O Hf O Hf Hf Hf O Hf O O Sn Hg O O O O Sn Sn O Hg O O O O Hg O O O Sn Hg", "tags": "11000011000111110101000110110001100010001001010111000100100101010110100021211122221122221212212211122111121222221212111121122122212211111212211111111111111111111111", "positions_angstrom": [[0.602, 4.908, 11.335], [0.719, 1.218, 9.316], [7.84, 9.416, 5.698], [8.157, 5.403, 7.488], [1.144, 0.239, 5.945], [3.814, 4.537, 5.686], [7.586, 8.824, 10.169], [6.81, 0.836, 9.748], [5.002, 1.686, 6.221], [2.759, 5.348, 6.648], [5.724, 2.92, 5.475], [4.129, 1.914, 12.548], [5.046, 9.258, 10.217], [6.127, 9.764, 14.159], [5.403, 0.719, 14.58], [3.892, 7.01, 12.242], [7.448, 3.324, 8.996], [9.524, 5.378, 11.344], [1.737, 1.59, 8.067], [2.469, 3.78, 17.25], [8.158, 5.497, 5.86], [0.932, 2.723, 5.747], [3.029, 6.828, 6.067], [9.089, 5.139, 9.813], [8.847, 8.412, 11.152], [9.995, 9.21, 8.751], [10.105, 8.47, 10.146], [1.037, 3.333, 11.242], [6.322, 9.556, 6.264], [4.019, 7.942, 6.682], [8.679, 4.283, 8.538], [5.17, 5.788, 10.081], [6.312, 5.912, 12.473], [1.177, 5.092, 6.547], [6.14, 9.698, 7.882], [0.122, 8.522, 5.702], [0.845, 2.637, 12.681], [4.744, 5.787, 8.544], [5.435, 4.437, 5.929], [9.903, 0.354, 8.8], [4.902, 5.871, 11.704], [5.652, 0.36, 5.604], [0.051, 3.935, 6.325], [4.248, 4.435, 12.11], [9.838, 3.474, 7.72], [5.122, 2.777, 10.195], [8.956, 8.503, 7.738], [1.491, 0.33, 10.417], [0.788, 2.806, 14.284], [6.22, 2.256, 9.125], [4.578, 7.365, 8.119], [5.369, 8.294, 5.851], [9.338, 4.465, 5.371], [5.172, 2.13, 13.793], [8.583, 6.984, 5.46], [2.973, 9.179, 6.592], [0.15, 2.527, 10.127], [1.333, 9.26, 6.549], [5.412, 1.902, 7.766], [2.558, 3.107, 10.724], [9.041, 8.372, 6.116], [6.322, 9.88, 12.577], [1.845, 1.586, 6.448], [3.133, 6.071, 16.146], [5.596, 4.886, 7.492], [4.03, 3.039, 11.364], [6.385, 9.722, 9.503], [3.397, 1.702, 6.038], [9.043, 6.898, 11.747], [3.217, 5.222, 8.231], [0.969, 8.95, 8.106], [6.674, 5.241, 5.231], [6.296, 7.972, 23.013], [4.554, 3.145, 14.974], [10.252, 6.234, 23.386], [3.433, 6.287, 19.739], [7.151, 8.325, 19.094], [2.607, 0.986, 17.961], [2.194, 9.73, 23.433], [4.999, 9.721, 23.382], [2.512, 4.474, 21.609], [10.293, 4.485, 21.423], [0.781, 9.259, 18.824], [6.253, 10.204, 19.094], [2.194, 6.224, 23.427], [7.768, 0.975, 21.622], [6.294, 0.973, 23.009], [7.44, 9.726, 23.439], [10.099, 4.464, 19.219], [10.299, 0.977, 21.426], [8.392, 8.151, 17.455], [10.244, 2.737, 23.377], [2.518, 0.975, 21.618], [3.374, 9.835, 19.85], [5.049, 7.967, 21.424], [7.771, 7.98, 21.628], [7.018, 7.649, 15.74], [3.633, 2.615, 19.872], [6.491, 2.823, 13.074], [5.042, 4.471, 21.417], [2.188, 2.729, 23.428], [1.026, 4.338, 14.757], [4.742, 1.057, 19.129], [8.599, 9.685, 19.803], [1.234, 5.373, 16.442], [10.301, 7.991, 21.433], [3.253, 8.073, 17.752], [7.765, 4.481, 21.616], [3.632, 6.224, 21.9], [7.435, 2.726, 23.428], [8.883, 6.23, 21.912], [1.044, 4.478, 23.006], [4.653, 6.646, 17.736], [5.048, 0.968, 21.422], [1.13, 3.053, 19.584], [4.997, 6.217, 23.378], [6.782, 4.48, 19.576], [7.536, 9.492, 14.982], [2.361, 8.147, 19.375], [8.814, 2.77, 16.44], [4.993, 2.725, 23.375], [10.006, 1.173, 18.369], [5.77, 5.859, 16.173], [1.05, 7.98, 23.016], [1.045, 0.978, 23.011], [7.723, 1.355, 17.201], [3.634, 9.725, 21.905], [7.44, 6.222, 23.437], [8.878, 2.73, 21.903], [6.226, 6.467, 19.316], [10.25, 9.738, 23.397], [3.629, 2.725, 21.898], [8.025, 6.333, 14.688], [7.367, 3.608, 15.295], [6.298, 2.354, 19.537], [7.966, 1.069, 19.114], [8.731, 2.968, 19.823], [6.29, 4.474, 23.005], [1.12, 1.036, 19.332], [8.887, 9.73, 21.917], [2.519, 7.977, 21.621], [2.821, 4.318, 19.165], [4.91, 2.023, 17.261], [8.711, 5.824, 19.774], [7.41, 4.781, 13.624], [7.557, 1.054, 12.114], [0.365, 7.114, 16.385], [7.436, 4.078, 17.761], [4.812, 4.555, 18.324], [5.388, 8.402, 14.684], [10.259, 8.78, 17.179], [3.11, 2.11, 16.372], [1.949, 1.803, 14.874], [3.566, 6.66, 14.228], [10.108, 4.107, 17.226], [8.841, 4.34, 12.38], [0.148, 10.121, 15.85], [1.205, 5.637, 18.688], [3.27, 10.044, 10.245], [9.057, 9.626, 12.216], [9.847, 2.277, 14.827], [5.929, 8.151, 17.467], [5.778, 3.847, 16.586], [9.879, 9.777, 14.051]]}, "run_times": ["melt and quench of 2 cells with the learned potential PET-MAD, 64 runs (164 atoms): 2,399 to 5,592 s each on 4 vCPUs (AMD EPYC, Intel Xeon).", "r²SCAN relaxation, 123 runs (164 atoms): 128 to 1,615 s each on 16 vCPUs (AMD EPYC, Intel Xeon).", "HSE06 single point, 4 runs (164 atoms): 412 to 1,012 s each on 16 vCPUs (AMD EPYC, Intel Xeon)."]}